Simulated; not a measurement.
{"property": "binding energies and charge levels of a defect pair", "host": "bixbyite Sc₂O₃", "formula": "Sc2O3", "space_group": "Ia-3", "defect": "N on a site of O next to an interstitial H", "symbol": "N_O–H_i", "method": "The defects' values and the gaps are calculated by DFT, and not measured. The main ones are the hybrid HSE06's, with PBE0's and r²SCAN's beside them where those were obtained. The program is the DFT code, a plane-wave PAW code, at 420 eV, with one mean-value k-point in each supercell. In every functional the cell is held at r²SCAN's lattice, and the host's sites and the distances between them are r²SCAN's. At each charge r²SCAN relaxed many starts in the small cell (sites, bonds made or broken, spins and random moves), and the best of those in the main cell. HSE06 then relaxed the best few at the charges that might be stable, with further starts where a carrier might settle on one atom. PBE0, whose gap is wider, relaxed HSE06's lowest states again. Charged cells have Kumagai and Oba's correction (Phys. Rev. B 89, 195205), by our own code, with the static permittivity. Band edges are the perfect crystal's in the same functional, a hybrid's from a coarse mesh plus r²SCAN's change to a fine one, and they aren't shifted to the measured gap. As a check of the size, r²SCAN's lowest structures were relaxed again in the large cell. There is no spin–orbit coupling, dispersion term or vibrational energy. Each run's spin is collinear and fixed. Open shells with no net spin were tried only on dangling bonds in a covalent crystal, or where some moments had turned over by themselves. Holes on separate anions were mostly tried only with parallel spins, so their net spin is undecided.", "known_error": "Against 60 measured levels of pairs, most of them in Si and none a deep one in an oxide, this method's HSE06 missed by 0.09 eV on average and by at most 0.42, so close levels or spins may be in the wrong order, and 14 of the 60 came out metastable or at or beyond a band's edge. Against 18 measured binding energies HSE06 missed by 0.21 eV on average and by at most 0.74, nearly always binding too strongly. Other functionals' values weren't checked against measurements. Levels in wide-gap oxides and nitrides are probably less sure, since they move with the share of exact exchange. The large cell moved about 95% of r²SCAN's levels and bindings by 0.09 eV or less, though it tends to move a layered host's further. Searching 61 defects again, with three times the random moves, found a lower state in HSE06 for 5 of them, by 0.2 to 0.5 eV, and at 7 of 183 stable charges.", "definitions": "The two parts are nearest neighbours of their kinds of site, and an interstitial lies beside its partner or on an atom beside it. A binding energy is the separate parts' energy less the pair's, so it's positive where they attract. At a fixed charge the parts share it in the cheapest way that their counted states allow, which may leave a hole (h⁺) or an electron (e⁻) to the crystal. At a given Fermi level each has its own stable charge, and electrons come and go at that level. A neutral defect is the lowest of its neutral state and its charged ones with their carriers given to the crystal, at the band's edge or self-trapped. Each charge has the lowest sites, shape and spin that were found for it, so a level may join states on unlike sites. Levels are thermodynamic. Stable charges, structures and unlabelled values are HSE06's. A level at or just beyond an edge is of a localised state, and may lie inside the real gap, above all where HSE06's is too narrow. Another functional's values are for the same charges, from its own valence band, and may lie outside its own gap. They're left out where no such state was obtained in it, or its lowest isn't counted. A state isn't counted if a carrier has over 30% of its weight spread on the far half of the atoms, so shallow, hydrogen-like levels are missing, and such a donor or acceptor shows as charged across the gap. Nor is one in which the host breaks down at an extreme charge, by joining its anions with more holes than the parts bring or by further atoms leaving their sites, though most that have a milder charge's shape do count, as do most pairs with v_O at +2. Such states weren't searched in full. A state's energy is its cell's less the perfect cell's, with its electrons exchanged at the valence band's top and no reservoir for its atoms. Its nearest atoms are in Å from its middle. An atom's moment is the spin in its share of the cell, which can be a neighbour's dangling bond's. A small v is a vacancy.", "notes_with_values_in_HSE06_unless_they_name_another_method": ["Some of these results are doubtful; see the notes after them."], "band_gap_eV": {"HSE06": 5.7, "PBE0": 6.45, "r2SCAN": 4.44}, "binding_energies": {"at_fixed_charge": [{"reaction": "N_O(+4) + H_i(+1) → N_O–H_i(+5)", "binding_eV": {"HSE06": -0.73, "PBE0": -0.73, "r2SCAN": -0.71, "r2SCAN_in_the_large_cell": -0.66}}, {"reaction": "N_O(+2) + H_i(+1) → N_O–H_i(+3)", "binding_eV": {"HSE06": -0.3, "PBE0": -0.3, "r2SCAN": -0.3, "r2SCAN_in_the_large_cell": -0.27}}, {"reaction": "N_O(-1) + H_i(+1) → N_O–H_i(0)", "binding_eV": {"HSE06": 1.56, "PBE0": 1.57, "r2SCAN": 1.53, "r2SCAN_in_the_large_cell": 1.52}}, {"reaction": "N_O(-1) + H_i(-1) → N_O–H_i(-2)", "binding_eV": {"HSE06": -0.19, "PBE0": -0.19, "r2SCAN": -0.18, "r2SCAN_in_the_large_cell": -0.18}}], "by_fermi_level_in_HSE06": [{"fermi_level": "the host's own trapped hole's", "reaction": "N_O(+4) + H_i(+1) → N_O–H_i(+5)", "binding_eV": {"HSE06": -0.73}}, {"fermi_level": "mid-gap", "reaction": "N_O(-1) + H_i(+1) → N_O–H_i(0)", "binding_eV": {"HSE06": 1.56}}, {"fermi_level": "the conduction band's bottom", "reaction": "N_O(-1) + H_i(-1) → N_O–H_i(-2)", "binding_eV": {"HSE06": -0.19}}], "between_neutral_defects_in_HSE06": {"binding_eV": {"HSE06": 4.77}, "with_their_carriers_in_the_crystal": []}}, "stable_charges_in_HSE06": [5, 3, 0, -2], "charge_transition_levels": [{"transition": "(+5/+3)", "above_valence_band_eV": {"HSE06": 1.09, "PBE0": 1.47, "r2SCAN": 0.29, "r2SCAN_in_the_large_cell": 0.34}, "below_conduction_band_in_HSE06_eV": 4.61}, {"transition": "(+3/0)", "above_valence_band_eV": {"HSE06": 1.36, "PBE0": 1.73, "r2SCAN": 0.56, "r2SCAN_in_the_large_cell": 0.59}, "below_conduction_band_in_HSE06_eV": 4.34}, {"transition": "(0/-2)", "above_valence_band_eV": {"HSE06": 4.67, "PBE0": 5.05, "r2SCAN": 3.82, "r2SCAN_in_the_large_cell": 3.81}, "below_conduction_band_in_HSE06_eV": 1.03}], "levels_of_metastable_charges_between": [{"transition": "(+5/+4)", "above_valence_band_eV": {"HSE06": 1.24, "r2SCAN": 0.36}, "below_conduction_band_in_HSE06_eV": 4.45}, {"transition": "(+4/+3)", "above_valence_band_eV": {"HSE06": 0.94, "r2SCAN": 0.22}, "below_conduction_band_in_HSE06_eV": 4.76}, {"transition": "(+3/+2)", "above_valence_band_eV": {"HSE06": 1.36, "PBE0": 1.74, "r2SCAN": 0.58, "r2SCAN_in_the_large_cell": 0.61}, "below_conduction_band_in_HSE06_eV": 4.34}, {"transition": "(+2/+1)", "above_valence_band_eV": {"HSE06": 1.73, "r2SCAN": 0.72}, "below_conduction_band_in_HSE06_eV": 3.97}, {"transition": "(+1/0)", "above_valence_band_eV": {"HSE06": 0.98, "r2SCAN": 0.37}, "below_conduction_band_in_HSE06_eV": 4.71}, {"transition": "(-1/-2)", "above_valence_band_eV": {"HSE06": 3.5, "r2SCAN": 2.71}, "below_conduction_band_in_HSE06_eV": 2.2}], "parts_alone": {"N_O": {"stable_charges_in_HSE06": [4, 2, 0, -1], "charge_transition_levels": [{"transition": "(+4/+2)", "above_valence_band_eV": {"HSE06": 1.3, "PBE0": 1.68, "r2SCAN": 0.5, "r2SCAN_in_the_large_cell": 0.53}, "below_conduction_band_in_HSE06_eV": 4.39}, {"transition": "(+2/0)", "above_valence_band_eV": {"HSE06": 1.87, "PBE0": 2.25, "r2SCAN": 1.02, "r2SCAN_in_the_large_cell": 1.05}, "below_conduction_band_in_HSE06_eV": 3.83}, {"transition": "(0/-1)", "above_valence_band_eV": {"HSE06": 2.19, "PBE0": 2.58, "r2SCAN": 1.45, "r2SCAN_in_the_large_cell": 1.45}, "below_conduction_band_in_HSE06_eV": 3.51}], "levels_of_metastable_charges_between": [{"transition": "(+4/+3)", "above_valence_band_eV": {"HSE06": 1.45, "PBE0": 1.83, "r2SCAN": 0.55, "r2SCAN_in_the_large_cell": 0.59}, "below_conduction_band_in_HSE06_eV": 4.25}, {"transition": "(+3/+2)", "above_valence_band_eV": {"HSE06": 1.15, "PBE0": 1.53, "r2SCAN": 0.44, "r2SCAN_in_the_large_cell": 0.48}, "below_conduction_band_in_HSE06_eV": 4.54}, {"transition": "(+2/+1)", "above_valence_band_eV": {"HSE06": 1.87, "PBE0": 2.25, "r2SCAN": 1.09, "r2SCAN_in_the_large_cell": 1.11}, "below_conduction_band_in_HSE06_eV": 3.83}, {"transition": "(+1/0)", "above_valence_band_eV": {"HSE06": 1.87, "PBE0": 2.24, "r2SCAN": 0.96, "r2SCAN_in_the_large_cell": 0.99}, "below_conduction_band_in_HSE06_eV": 3.83}]}, "H_i": {"stable_charges_in_HSE06": [1, -1], "charge_transition_levels": [{"transition": "(+1/-1)", "above_valence_band_eV": {"HSE06": 3.79, "PBE0": 4.17, "r2SCAN": 2.97, "r2SCAN_in_the_large_cell": 2.96}, "below_conduction_band_in_HSE06_eV": 1.9}], "levels_of_metastable_charges_between": [{"transition": "(+1/0)", "above_valence_band_eV": {"HSE06": 5.4, "r2SCAN": 4.41}, "below_conduction_band_in_HSE06_eV": 0.3}, {"transition": "(0/-1)", "above_valence_band_eV": {"HSE06": 2.19, "r2SCAN": 1.52}, "below_conduction_band_in_HSE06_eV": 3.51}]}}, "states": [{"method": "HSE06", "charge": 5, "stable_for_fermi_levels_eV": [0.0, 1.09], "net_spin_μB": 1, "structure": "One H lies between the sites, with 1 O at 0.99 Å. One N lies between the sites, with 2 O at 1.33 to 1.35 Å and 4 Sc at 2.40 to 2.81 Å. A 4-fold site of O is empty, 3.17 Å from the H and 1.97 Å from the N. Those two atoms are 4.09 Å apart. Its largest moments, in μB, are 0.64 on N, 0.16 on O and 0.14 on O.", "energy_eV": {"HSE06": 162.309}, "of_which_Kumagai_Oba_correction_eV": 2.569, "nearest_atoms": ["H 1.11 1.23 1.67", "N -0.03 -1.00 -1.57", "O 1.49 1.86 2.32", "O -0.46 -2.10 -2.19", "O 1.07 -0.56 -2.21", "O 1.55 0.15 0.38", "Sc 3.28 1.04 1.41", "Sc -2.39 -1.85 -1.00", "Sc 0.42 -1.49 1.16", "Sc 0.43 1.29 -1.02", "O -0.69 -0.25 2.40", "Sc -1.93 1.25 1.66", "O -0.65 2.30 0.32", "Sc 0.27 1.05 3.99", "Sc 0.26 3.62 1.76", "O -1.02 -2.73 0.34", "Sc 0.33 -1.41 -4.13", "O -3.14 -0.22 -1.85", "O 1.74 -2.59 -0.05", "O -1.08 2.41 3.01"], "next_state_found": {"method": "HSE06", "higher_by_eV": {"HSE06": 0.1}, "net_spin_μB": 1, "structure": "One H lies between the sites, with 1 O at 0.99 Å. One N lies between the sites, with 2 O at 1.34 to 1.35 Å and 4 Sc at 2.47 to 2.78 Å. A 4-fold site of O is empty, 3.52 Å from the H and 1.95 Å from the N. Those two atoms are 2.84 Å apart. Its largest moments, in μB, are 0.65 on N, 0.16 on O and 0.14 on O."}}, {"method": "HSE06", "charge": 4, "stable_for_fermi_levels_eV": null, "net_spin_μB": 2, "structure": "One H lies between the sites, with 1 O at 0.99 Å. One N lies 0.92 Å from a 4-fold site of O, with 1 O at 1.25 Å and 3 Sc at 2.27 to 2.55 Å. Those two atoms are 3.47 Å apart. Of the host's other atoms, these have drawn apart: Sc–O from 2.16 to 3.04 Å. Its largest moments, in μB, are 1.26 on N and 0.53 on O.", "energy_eV": {"HSE06": 163.552}, "of_which_Kumagai_Oba_correction_eV": 1.683}, {"method": "HSE06", "charge": 3, "stable_for_fermi_levels_eV": [1.09, 1.36], "net_spin_μB": 1, "structure": "One H lies between the sites, with 1 O at 0.99 Å. One N lies 0.79 Å from a 4-fold site of O, with 1 O at 1.36 Å and 3 Sc at 2.11 to 2.46 Å. Those two atoms are 3.39 Å apart. Of the host's other atoms, these have drawn apart: Sc–O from 2.16 to 3.02 Å. Its largest moments, in μB, are 0.68 on N and 0.24 on O.", "energy_eV": {"HSE06": 164.49}, "of_which_Kumagai_Oba_correction_eV": 0.928, "nearest_atoms": ["H -0.45 0.91 -1.36", "N 0.45 -0.91 1.36", "O 0.18 0.19 -1.61", "O 0.46 -1.83 2.36", "O -1.54 2.12 -1.88", "Sc 2.44 -1.32 1.88", "Sc -0.71 1.19 -3.54", "Sc -0.80 -1.47 -0.57", "O 0.69 2.14 0.39", "Sc -0.80 1.20 1.59", "O -2.05 -0.04 0.34", "Sc 1.97 0.88 -0.59", "Sc -0.67 3.60 -0.60", "Sc -3.17 1.48 -0.59", "O -1.69 0.09 3.06", "O -1.71 -2.77 0.68"], "next_state_found": {"method": "HSE06", "higher_by_eV": {"HSE06": 0.12}, "net_spin_μB": 1, "structure": "One H lies between the sites, with 1 O at 0.99 Å. One N lies 0.76 Å from a 4-fold site of O, with 1 O at 1.36 Å and 3 Sc at 2.10 to 2.50 Å. Those two atoms are 2.62 Å apart. Of the host's other atoms, these have drawn apart: Sc–O from 2.16 to 3.04 Å. Its largest moments, in μB, are 0.67 on N and 0.24 on O."}}, {"method": "HSE06", "charge": 2, "stable_for_fermi_levels_eV": null, "net_spin_μB": 0, "structure": "One N lies 0.73 Å from a 4-fold site of O, with 1 H at 1.04 Å, 1 O at 1.47 Å and 3 Sc at 2.13 to 2.51 Å. One H lies between the sites, with 1 N at 1.04 Å, 3 O at 1.96 to 2.25 Å and 2 Sc at 2.14 to 2.16 Å. Those two atoms are 1.04 Å apart. Of the host's other atoms, these have drawn apart: Sc–O from 2.16 to 2.98 Å.", "energy_eV": {"HSE06": 165.847}, "of_which_Kumagai_Oba_correction_eV": 0.417}, {"method": "HSE06", "charge": 1, "stable_for_fermi_levels_eV": null, "net_spin_μB": 1, "structure": "One H lies between the sites, with 1 N at 1.03 Å and 1 O at 1.86 Å. One N lies on a 4-fold site of O, with 1 H at 1.03 Å, 4 Sc at 2.21 to 2.35 Å and 5 O at 2.53 to 2.82 Å. Those two atoms are 1.03 Å apart. Its largest moments, in μB, are 0.67 on N and 0.15 on O.", "energy_eV": {"HSE06": 167.575}, "of_which_Kumagai_Oba_correction_eV": 0.114}, {"method": "HSE06", "charge": 0, "stable_for_fermi_levels_eV": [1.36, 4.67], "net_spin_μB": 0, "structure": "One H lies between the sites, with 1 N at 1.02 Å, 1 O at 1.93 Å and 1 Sc at 2.18 Å. One N lies on a 4-fold site of O, with 1 H at 1.02 Å, 4 Sc at 2.14 to 2.20 Å and 2 O at 2.77 Å. Those two atoms are 1.02 Å apart.", "energy_eV": {"HSE06": 168.556}, "of_which_Kumagai_Oba_correction_eV": 0, "nearest_atoms": ["H -0.31 0.33 0.23", "N 0.31 -0.33 -0.23", "O -1.53 1.74 -0.28", "Sc -0.59 0.68 -1.90", "Sc 1.93 0.32 1.06", "Sc -0.56 -1.85 1.07", "Sc 1.50 -1.76 -1.42", "O -1.96 -0.51 1.96", "O 0.80 1.83 1.97", "O 0.72 -0.86 2.46", "O 3.05 -0.86 -0.35", "O 0.80 -0.49 -2.98", "O 0.81 -3.09 0.08", "Sc -0.58 3.13 1.02", "Sc -3.05 1.01 1.02", "Sc -0.58 0.66 3.14"]}, {"method": "HSE06", "charge": -1, "stable_for_fermi_levels_eV": null, "net_spin_μB": 1, "structure": "One H lies between the sites, with 1 N at 1.02 Å, 1 O at 1.96 Å and 2 Sc at 2.14 to 2.34 Å. One N lies on a 4-fold site of O, with 1 H at 1.02 Å, 4 Sc at 2.14 to 2.19 Å and 2 O at 2.75 to 2.77 Å. Those two atoms are 1.02 Å apart. Its largest moments, in μB, are 0.21 on Sc, 0.19 on Sc and 0.15 on Sc.", "energy_eV": {"HSE06": 174.388}, "of_which_Kumagai_Oba_correction_eV": 0.078}, {"method": "HSE06", "charge": -2, "stable_for_fermi_levels_eV": [4.67, 5.7], "net_spin_μB": 0, "structure": "One H lies between the sites, with 4 Sc at 2.09 to 2.24 Å and 6 O at 2.33 to 2.44 Å. One N lies on a 4-fold site of O, with 4 Sc at 2.04 to 2.11 Å. Those two atoms are 3.38 Å apart.", "energy_eV": {"HSE06": 177.887}, "of_which_Kumagai_Oba_correction_eV": 0.359, "nearest_atoms": ["H -1.28 -0.01 -1.11", "N 1.28 0.01 1.11", "Sc 2.23 1.02 -0.38", "Sc 2.19 -1.37 2.35", "Sc -0.18 0.68 2.40", "Sc -0.30 1.33 -2.39", "Sc -2.57 0.95 0.25", "Sc 0.09 -1.26 -0.09", "Sc -2.57 -1.31 -2.39", "O -1.82 2.26 -1.19", "O -1.41 -0.55 1.16", "O 1.00 -0.10 -1.68", "O -1.27 -0.11 -3.54", "O -3.71 0.00 -1.20", "O -1.39 -2.45 -1.10", "O 0.85 -2.74 1.48", "O 0.95 -0.47 3.85", "O 3.22 2.16 1.12"], "next_state_found": {"method": "HSE06", "higher_by_eV": {"HSE06": 0.03}, "net_spin_μB": 0, "structure": "One H lies between the sites, with 4 Sc at 2.08 to 2.22 Å and 6 O at 2.32 to 2.43 Å. One N lies on a 4-fold site of O, with 4 Sc at 2.02 to 2.09 Å. Those two atoms are 4.90 Å apart."}}, {"method": "HSE06", "charge": -3, "stable_for_fermi_levels_eV": null, "net_spin_μB": 1, "structure": "One H lies between the sites, with 3 Sc at 1.98 to 2.02 Å and 3 O at 2.10 to 2.21 Å. One N lies on a 4-fold site of O, with 4 Sc at 2.05 to 2.10 Å. Those two atoms are 3.92 Å apart. Its largest moments, in μB, are 0.21 on Sc, 0.20 on Sc and 0.12 on Sc.", "energy_eV": {"HSE06": 185.012}, "of_which_Kumagai_Oba_correction_eV": 0.757}, {"method": "HSE06", "charge": -4, "stable_for_fermi_levels_eV": null, "net_spin_μB": 0, "structure": "One N lies on a 4-fold site of O, with 4 Sc at 2.02 to 2.21 Å and 1 H at 2.49 Å. One H lies between the sites, with 3 Sc at 1.97 to 2.03 Å and 3 O at 2.27 to 2.30 Å. Those two atoms are 2.49 Å apart. Of the host's other atoms, these have drawn together: Sc–Sc from 3.75 to 3.13 Å.", "energy_eV": {"HSE06": 190.786}, "of_which_Kumagai_Oba_correction_eV": 1.423}], "search": {"charges_tried": [-4, -3, -2, -1, 0, 1, 2, 3, 4, 5, 6, 7, 8], "r2SCAN_relaxations_in_the_small_cell": 884, "r2SCAN_relaxations_in_the_main_cell": 110, "HSE06_relaxations": 43}, "host_crystal": {"lattice": "relaxed in r²SCAN", "primitive_cell_Å": ["4.9176 4.9176 4.9176", "4.9176 -4.9176 -4.9176", "-4.9176 4.9176 -4.9176"], "atoms_Å": ["Sc 0.0000 0.0000 0.0000", "Sc 0.0000 4.9176 0.0000", "Sc 0.0000 0.0000 -4.9176", "Sc 4.9176 0.0000 0.0000", "Sc -2.1054 4.9176 -2.4588", "Sc 7.0231 0.0000 -2.4588", "Sc 2.1054 0.0000 -2.4588", "Sc 2.8122 4.9176 -2.4588", "Sc 2.4588 2.8122 0.0000", "Sc 2.4588 2.1054 -4.9176", "Sc 7.3764 2.1054 0.0000", "Sc -2.4588 2.8122 -4.9176", "Sc 0.0000 2.4588 -7.0231", "Sc 4.9176 2.4588 2.1054", "Sc 4.9176 2.4588 -2.8122", "Sc 0.0000 2.4588 -2.1054", "O 0.9392 1.3915 -3.6275", "O 3.9784 3.5261 -1.2901", "O -0.9392 3.5261 -3.6275", "O 5.8568 1.3915 -1.2901", "O 0.9392 8.4438 -1.2901", "O 3.9784 -3.5261 -3.6275", "O -0.9392 6.3091 -1.2901", "O 5.8568 -1.3915 -3.6275", "O 1.2901 5.8568 -3.5261", "O 3.6275 -0.9392 -1.3915", "O 1.2901 3.9784 -1.3915", "O 3.6275 0.9392 -3.5261", "O 3.6275 5.8568 3.5261", "O 1.2901 -0.9392 -8.4438", "O 3.6275 3.9784 1.3915", "O 1.2901 0.9392 -6.3091", "O 1.3915 6.2077 0.9392", "O 3.5261 -1.2901 -5.8568", "O 3.5261 6.2077 -0.9392", "O 1.3915 -1.2901 -3.9784", "O 3.5261 3.6275 -3.9784", "O 1.3915 1.2901 -0.9392", "O 1.3915 3.6275 -5.8568", "O 3.5261 1.2901 0.9392"], "static_permittivity_in_r2SCAN_xx_yy_zz": [15.6, 15.6, 15.6], "supercells": {"small": {"atoms": 80, "nearest_image_Å": 9.8}, "main": {"atoms": 160, "nearest_image_Å": 13.9, "matrix": [[1, 2, 1], [-2, -1, -1], [-1, 0, 1]], "k_point": [-0.02, -0.23, 0.5]}, "large": {"atoms": 320, "nearest_image_Å": 17}}}, "notes_on_the_results": {"notes_with_values_in_HSE06_unless_they_name_another_method": ["N_O–H_i(+5) has a charge correction of 2.6 eV, so its energy is less sure.", "In HSE06 the host traps a hole by itself, 0.19 eV from the band's edge, so a further one that a defect holds no more than 0.05 eV deeper isn't counted."]}, "run_times": ["search of many r²SCAN relaxations, four at a time, in the small cell, 16 runs (80 to 81 atoms): 932 to 2,890 s each on 16 vCPUs (AMD EPYC).", "r²SCAN relaxation, in the main cell, 111 runs: 52 to 358 s each on 8 vCPUs (AMD EPYC, Intel Xeon).", "HSE06 band edges, in the primitive cell (40 atoms): 11 s on 32 vCPUs (AMD EPYC).", "r²SCAN band edges, in the primitive cell, 2 runs (40 atoms): 11 to 17 s each on 32 vCPUs (AMD EPYC).", "HSE06 relaxation, in the main cell, 44 runs: 6 to 24 s each on one H100.", "r²SCAN relaxation, in the large cell, 7 runs: 5 to 13 s each on one H100.", "PBE0 relaxation, in the main cell, 7 runs: 6 to 10 s each on one H100.", "PBE0 band edges, in the primitive cell (40 atoms): 13 s on 32 vCPUs (AMD EPYC)."]}